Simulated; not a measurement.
{"formula": "PtO2(O2)", "space_group": "C2/m", "property": "Bader charges", "method": {"name": "r²SCAN+rVV10, with Bader's analysis of the density", "program": "our DFT code", "known_error": "In our tests on over 100 crystals, our DFT code's and VASP's mean charges of an element differed by 0.01 e in the median, and by about 0.3 e at most, in perchlorates, where our DFT code's match a calculation with all the electrons."}, "notes": ["Sites are numbered by element in the order of the structure's list, and are given only where an element's atoms differ by 0.05 e or more.", "A Bader charge is not an oxidation state: in a salt it's usually smaller, and in an alloy it also counts how the atoms share the space.", "Our own script averages the atoms' charges, and gives any maximum of the density on a bond between two like atoms of a non-metal or metalloid to those atoms.", "The values leave out spin–orbit coupling.", "The remaining notes are on the crystal's structure and ground state.", "Where the moments lie on non-metals, the gap in r²SCAN+rVV10 can be far narrower than a hybrid functional's.", "r²SCAN+rVV10 can choose the wrong magnetic order, or give one to a crystal that really has none."], "caution": "The crystal's structure or ground state is in some doubt; see the notes after the results.", "values": {"mean_charges_e": {"Pt": 1.59, "O": -0.4}, "charges_of_unlike_sites_e": {"O1": 0.0, "O2": -0.8}, "mean_basin_volumes_Å3": {"Pt": 13.7, "O": 13.0}}, "structure": {"cell": {"a": 5.393, "b": 3.108, "c": 8.549, "beta": 113.76}, "sites": [["Pt", "2a", 0, 0, 0], ["O", "4i", 0.0699, 0, 0.5751], ["O", "4i", 0.4098, 0, 0.12]], "relaxed_in": "r²SCAN+rVV10", "starting_structure": "a calculated one from the Alexandria database"}, "ground_state": {"method": "r²SCAN+rVV10", "program": "our DFT code", "energy_above_hull_meV_per_atom": 56, "magnetic_order": "antiferromagnetic"}, "notes_on_the_results": {"notes": ["The remaining notes are on the crystal's structure and ground state.", "In its magnetic order, a distortion strains the crystal by up to 1.1% and shifts atoms by up to 0.06 Å, which is averaged out in the structure that is given."]}, "run_times": {"this_property": ["Our DFT code, r²SCAN+rVV10 single point with Bader charges (10 atoms, 288 k-points, spin-polarised): 29 s on 16 vCPUs (AMD EPYC)."]}}